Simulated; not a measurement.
{"formula": "CdP4", "space_group": "P2_1/c", "property": "lattice thermal conductivity", "of": {"temperature_K": 300}, "method": {"name": "the phonons' Boltzmann equation with three-phonon, four-phonon and isotope scattering, and wave-like tunnelling between branches, on forces from r²SCAN", "program": "The DFT code, phono3py 4.13 and FourPhonon 1.3, with our own scripts for the force constants", "known_error": "In our test of r²SCAN near 300 K on 7 crystals with such strongly damped phonons, it was typically a factor of 1.4 from the measured value, and mostly too low."}, "notes": ["The conductivity is a mean over directions, for the perfect lattice as it is at 0 K, whether or not that survives to this temperature.", "The force constants were fitted to the forces in 142 randomly displaced supercells, with Born charges found by perturbation theory with r²SCAN.", "The strongest bonds set the cubic forces' share, which says little of a loosely held atom.", "The carriers' medians are weighted by the heat that each mode carries, and that of the free path needn't be the product of the other two. These medians follow whichever modes still carry the heat, so more scattering can raise them.", "Branches are counted from the lowest at each wavevector.", "The phonons' mesh has 847 wavevectors, and a listed mode's share of the heat is that of all its equivalent wavevectors together. The modes nearest Γ also stand for the longer waves that the mesh misses, so their shares, and those of the lowest frequencies, depend on the mesh. The four-phonon rates are sampled at random, so the lifetime and share of a mode that is scattered mostly that way can be far off.", "Tunnelling between branches is in the conductivity, and is left out of the shares of the heat and of the medians.", "Wavevectors q are in the reciprocal axes of the conventional cell."], "caution": "Some of these results are doubtful; see the notes after them.", "structure": {"cell": {"a": 5.289, "b": 5.176, "c": 7.66, "beta": 99.41}, "sites": [["Cd", "2a", 0, 0, 0], ["P", "4e", 0.2623, 0.2104, 0.7519], ["P", "4e", 0.3995, 0.602, 0.1003]], "relaxed_in": "r²SCAN", "starting_structure": "a measured one from the Crystallography Open Database"}, "values": {"conductivity_W_per_m_K": 1.2, "conductivity_by_axis_W_per_m_K": {"a": 0.83, "b": 1.5, "c": 1.3}, "isotopically_pure_conductivity_W_per_m_K": 1.2, "conductivity_in_100_nm_grains_W_per_m_K": 1.1, "conductivity_by_axis_within_one_100_nm_grain_W_per_m_K": {"a": 0.71, "b": 1.4, "c": 1.2}, "frequency_below_which_heat_is_carried_in_100_nm_grains_cm-1": {"50%": 119, "90%": 387}, "percent_of_heat_by_the_lowest_three_branches_in_100_nm_grains": 19, "lattice_thermal_diffusivity_mm2_per_s": 0.69, "isochoric_heat_capacity_MJ_per_m3_K": 1.73, "heat_carriers": {"median_free_path_nm": 2.9, "median_speed_km_per_s": 1.7, "median_lifetime_ps": 2.0, "percent_of_heat_capacity_that_carries_half_the_heat": 8.3}, "frequency_below_which_heat_is_carried_cm-1": {"50%": 115, "90%": 291}, "percent_of_heat_by_frequency_cm-1": {"0 to 50": 22, "50 to 100": 22, "100 to 150": 23, "150 to 200": 10, "200 to 250": 10, "250 to 300": 4, "300 to 350": 0, "350 to 400": 2, "400 to 450": 6, "over 450": 1}, "percent_of_heat_by_branch": {"1": 9, "2": 8, "3": 8, "4": 5, "5": 7, "6": 5, "7 to 30": 58}, "modes_that_carry_the_most_heat": [{"branch": 1, "at": "q = (1/11, 1/11, 0)", "equivalent_wavevectors": 4, "frequency_cm-1": 20, "speed_km_per_s": 2.1, "lifetime_ps": 36, "percent_of_heat": 2.1}, {"branch": 1, "at": "q = (1/11, 0, −1/7)", "equivalent_wavevectors": 2, "frequency_cm-1": 22, "speed_km_per_s": 2.6, "lifetime_ps": 33, "percent_of_heat": 1.8}, {"branch": 1, "at": "q = (1/11, 0, 0)", "equivalent_wavevectors": 2, "frequency_cm-1": 13, "speed_km_per_s": 2.2, "lifetime_ps": 45, "percent_of_heat": 1.7}, {"branch": 2, "at": "q = (1/11, 1/11, 0)", "equivalent_wavevectors": 4, "frequency_cm-1": 23, "speed_km_per_s": 2.7, "lifetime_ps": 15, "percent_of_heat": 1.5}, {"branch": 2, "at": "q = (0, 1/11, 0)", "equivalent_wavevectors": 2, "frequency_cm-1": 19, "speed_km_per_s": 3.1, "lifetime_ps": 18, "percent_of_heat": 1.4}, {"branch": 3, "at": "q = (0, 1/11, 0)", "equivalent_wavevectors": 2, "frequency_cm-1": 29, "speed_km_per_s": 4.0, "lifetime_ps": 10, "percent_of_heat": 1.3}, {"branch": 3, "at": "q = (1/11, 0, 0)", "equivalent_wavevectors": 2, "frequency_cm-1": 29, "speed_km_per_s": 4.6, "lifetime_ps": 7.7, "percent_of_heat": 1.3}, {"branch": 1, "at": "q = (0, 0, 1/7)", "equivalent_wavevectors": 2, "frequency_cm-1": 15, "speed_km_per_s": 2.2, "lifetime_ps": 18, "percent_of_heat": 0.8}], "heat_capacity_weighted_anharmonic_linewidth_percent_of_frequency": 5.5, "that_linewidth_without_four_phonon_scattering_percent": 1.9, "cubic_forces_at_classical_thermal_displacements_percent_of_harmonic": 17, "four_phonon_percent_of_heat_carrying_phonons_scattering": 24, "tunnelling_percent_of_conductivity": 11}, "ground_state": {"method": "r²SCAN", "program": "dft", "energy_above_hull_meV_per_atom": 0, "magnetic_order": "none"}, "notes_on_the_results": {"notes": ["The conductivity would be 61% higher without four-phonon scattering, and unchanged in the relaxation-time approximation. The rise without four-phonon scattering is more than those collisions' share suggests, partly since it rests on modes with little other scattering, which are sampled coarsely.", "Our own correction for the longest sound waves, which phono3py's mesh samples poorly, gives 6% of the conductivity.", "The grains' walls are taken to scatter every phonon. The conductivity in grains includes 0.13 W/(m K) of tunnelling, which was calculated again with the walls' scattering added to the modes' widths. The values by axis within one grain include tunnelling.", "Tunnelling isn't calculated again for the mean values without four-phonon scattering and with one isotope of each element, but is held at 0.13 W/(m K).", "By the fitted force constants, the lowest optical mode at Γ is 35 cm⁻¹, with 89% of its kinetic energy on Cd and 11% on P; and the lowest mode of the waves that double the cell, at q = (0, 0, 1/2), is 29 cm⁻¹, with 97% of its kinetic energy on Cd. Under 40 cm⁻¹ the fit can be off by tens of cm⁻¹, and can hide a weak instability. A mode can be low because its atoms are heavy, so these shares needn't show which atom is held most loosely.", "At 300 K its phonons are strongly damped. Heat then also shifts their frequencies, which is left out, and can change the value by a third or more.", "A separate calculation of its harmonic spectrum, by frozen waves, found no imaginary mode at its own wavevectors.", "The remaining notes are on the crystal's structure and ground state.", "At its size, the gap in r²SCAN is typically 20 to 40% too narrow, by our tests, and can be under half the real one."]}, "run_times": {"this_property": ["Drawing of randomly displaced supercells: 2 s on 4 vCPUs (AMD EPYC).", "r²SCAN single point, 96 runs: from 7 s (50 atoms, 2×2×2 k-mesh) to 20 s (50 atoms, 12 k-points) on 16 vCPUs, summing to 19 min.", "r²SCAN single point, 50 runs: from 16 s (30 atoms, 12 k-points) to 33 s (40 atoms, 2×2×2 k-mesh) on 4 vCPUs (AMD EPYC), summing to 19 min.", "r²SCAN DFPT permittivity and Born charges with their ground state (10 atoms, 120 k-points, 486-point k-mesh for the density and further k-points of its own for the field's response): 89 s on 16 vCPUs (AMD EPYC).", "phono3py and FourPhonon, phonon Boltzmann transport with three-phonon scattering and randomly sampled four-phonon processes, after a fit of force constants to given forces (10 atoms, 847 three-phonon q-points): 5.8 min on 16 vCPUs (Intel Xeon).", "Together these used 8.2 vCPU-hours."]}}